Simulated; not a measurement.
{"formula": "Mg3Ru2IrSn3", "space_group": "P-62m", "property": "optical response and colour of a metal", "method": {"name": "r²SCAN", "program": "dft", "known_error": "In our tests on 21 metals, its reflectance near 633 nm missed the measured one by 4 percentage points in the median, but by 19 to 28 in copper, TiN and AuAl₂, and in an earlier test by 38 in VN."}, "notes": ["The spectrum is that of independent particles, without local fields or spin–orbit coupling. The free electrons' damping isn't calculated, but taken as 0.1 eV. The transitions between bands are smeared by 0.1 eV, and their lifetimes, which would smooth peaks and dips, are left out.", "A reflectance is a flat surface's at normal incidence, and the colour is that of its mirror reflection in daylight. They and ε are means over polarisations. The film is free-standing and has that mean ε, and the sunlight is AM1.5G. The sphere is far smaller than the wavelength, and a value for a range is a mean over photon energy. The dip is the lowest clear local minimum from 390 to 750 nm, and its place is only rough.", "The lowest plasmon is taken as the first energy at which ε₁ rises through zero with an ε₂ under 2, or under 5 if that zero is sharp. The strongest peak of energy loss can lie far higher. Over 8 eV ε₁ often grazes zero, so the plasmon can be many eV wide, and another zero could have counted. Its energy hasn't been tested against measurement."], "values": {"unscreened_plasma_energy_of_free_electrons_eV": 3.74, "least_unscreened_plasma_energy_over_polarisations_eV": 3.16, "polarisation_of_plasmon_and_onset": "across c", "lowest_plasmon_eV": 16.84, "interband_onset_eV": null, "reflectance_percent": {"450 nm": 35, "550 nm": 45, "633 nm": 50, "650 nm": 51}, "permittivity_at_633_nm": {"ε1": -0.56, "ε2": 15}, "dip_in_reflectance": {"wavelength_nm": 450, "reflectance_percent": 35}, "interband_ε2": {"0.5 eV": 55, "0.75 eV": 61, "1 eV": 32, "1.25 eV": 16, "1.5 eV": 17, "2 eV": 14, "3 eV": 11, "5 eV": 13}, "plasmonic_quality_−ε1/ε2_at_633_nm": 0.04, "colour_CIELAB": {"L*": 73, "a*": 3, "b*": 10, "C*": 11}, "sunlight_absorbed_by_an_opaque_piece_percent": 46, "daylight_through_a_10_nm_film_percent": 36, "width_of_hyperbolic_range_eV": 0.0, "absorption_of_a_small_sphere_in_water_um2_per_um3": {"400 to 700 nm": 17, "700 to 1350 nm": 6.6}, "mean_interband_ε2_from_800_to_2500_nm": 35}, "structure": {"cell": {"a": 7.477, "c": 3.251}, "sites": [["Mg", "3f", 0.2755, 0, 0], ["Ru", "2c", "1/3", "2/3", 0], ["Ir", "1b", 0, 0, 0.5], ["Sn", "3g", 0.6217, 0, 0.5]], "relaxed_in": "r²SCAN", "starting_structure": "a calculated one from the Alexandria database"}, "ground_state": {"method": "r²SCAN", "program": "dft", "energy_above_hull_meV_per_atom": 113, "magnetic_order": "none"}, "notes_on_the_results": {"notes": ["The free electrons' plasma energy is 3.74 eV (4.0 across c and 3.2 along c). The plasmon is given for light polarised across c, where the crystal conducts best. That polarisation's ε₁ first rises through zero at 2.34 eV, but with an ε₂ of 10 that is too damped to count as a plasmon. The lowest zero that is sharp, or has little loss, is the plasmon at 16.84 eV.", "Up to 8 eV, the mean ε₂ of the transitions between bands has a local peak of 16 at 4.6 eV. For light polarised across c, the ε₂ of the transitions between bands is already over 1 at 0.3 eV, the lowest energy that is looked at, so no onset is given. A clear window, in which it stays under 1 just above the plasmon, is looked for only where the plasmon lies under 5 eV.", "At 633 nm, by axis, ε is −2.3 + 14i across c and 2.9 + 16i along c. Depending on the polarisation, it reflects 52% across c and 47% along c, a contrast of 4 points by the unrounded values.", "Between 0.5 and 5 eV, a small sphere of it in water absorbs with its most prominent peak at 2.36 eV, where its cross-section for each volume is 21 μm² per μm³ and ε is 0.35 + 10i for the polarisation that absorbs most. By 5 eV that cross-section has risen further, to 41. The sphere's plasmon needs ε₁ near −3.5 and a small ε₂.", "From 1.10 eV to 2.33 eV, ε₁ is negative for one polarisation and positive for another, and that is the widest of several such stretches. But to count as hyperbolic it has to be larger in size than ε₂ in both, and no such range is 0.05 eV wide. Within that stretch it comes nearest at 1.41 eV, where ε is −6.6 + 16i across c and 6.5 + 17i along c."]}, "run_times": {"this_property": ["r²SCAN single point with independent-particle optics (9 atoms, 468 k-points, 125 bands, k·p interpolation between the k-points): 1.8 min on 4 vCPUs (Intel Xeon)."]}}